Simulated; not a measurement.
{"material": "amorphous SiO₂/largely crystalline HfO₂ with an oxide layer of 50% Sn and 50% Sr", "family": "dipole layers between amorphous silica and largely crystalline hafnia", "design": {"dopant": "Sr", "codopant": "Sn", "share": 50}, "added_cations_1e14_per_cm2": {"Sn": 3.63, "Sr": 3.63}, "method": "Learned potentials made this structure. NEP89 quenched the two films, and PET-MAD relaxed them, and then, with every mass set to 25 u, melted the middle of the stack at 5000 K, held it at 3200 K for 4.5 ps, cooled it to 1400 K in 9 ps and then to 100 K, and relaxed it. r²SCAN at 500 eV (PAW, Γ point, dipole correction) then relaxed it for up to 12 steps, towards 0.12 eV/Å. Atoms tagged 0 stayed where the potentials put them, and those tagged 2 moved as one body. The undoped stacks' and crystalline oxides' values were calculated beforehand in the DFT code, with the same PAW files. A threshold shift is the vacuum step of a blank, which is the same stack with a layer of HfO₂, less this stack's.", "check_against_measurements": "This method missed its check: for six elements, differences between mean shifts were 0.32 V off, where 0.25 was allowed and predicting no change gives 0.44. That supports a large change's direction, and not its size. The other quantities are unchecked. No measured shift was compared for Sn. Measured with Sr alone, in other stacks: the most negative of five caps of unknown dose (Kirsch et al., Applied Physics Letters, 2008), whose shifts were 0.25 to 0.6 V in size (Sivasubramani et al., VLSI Symposium 2007).", "limits": "There is no silicon channel, gate metal or fixed charge, and the layer was put at the interface by hand. The potentials have no explicit long-range electrostatics. PET-MAD's energies favour large dipoles more than r²SCAN's do, so it probably exaggerates differences between layers. The slab's free faces can set its gap. The melt's height is fixed by an assumed volume for each oxide, which the added thickness mostly repeats.", "note": "This is one small glass. Its step scatters from glass to glass by 0.6 to 1.2 V, depending on the layer, so only the mean of many is a prediction. A state's shares are as the DFT code divides it among the atoms, and another division would give other shares.", "zero_of_the_shifts": "The blank only adds HfO₂ to HfO₂, which should shift nothing, yet its vacuum step lies 0.26 ± 0.05 V from that of the stack with no layer, for an unknown cause. So the zero of these shifts is unsure by about that much, and those from the blank were mostly more negative than the measured ones.", "threshold_shift_of_all_cells_V": {"mean": -0.624, "standard_error": 0.077, "cells": 123, "mean_from_the_stack_with_no_layer": -0.378}, "r2SCAN": {"vacuum_step_hafnia_less_silica_eV": -0.893, "slab_gap_eV": 3.13, "highest_filled_state_shares": {"Si": 0.01, "O": 0.95, "Hf": 0.04, "Sn": 0.0, "Sr": 0.0}, "lowest_empty_state_shares": {"Si": 0.04, "O": 0.6, "Hf": 0.03, "Sn": 0.31, "Sr": 0.03}, "threshold_shift_V": -0.651, "largest_force_left_eV_per_angstrom": 0.095, "dopants": {"Sn": {"effective_coordination_number": 4.36, "oxygen_bond_angstrom": 1.983, "share_of_its_oxygens_on_Si": 0.53, "share_of_its_oxygens_on_Hf": 0.47}, "Sr": {"effective_coordination_number": 5.54, "oxygen_bond_angstrom": 2.543, "share_of_its_oxygens_on_Si": 0.19, "share_of_its_oxygens_on_Hf": 0.86}}, "Si_O_Si_bridges": 41, "oxygens_on_one_Si": 14, "O_O_bonds": 0}, "structure_from_the_learned_potentials": {"cell_angstrom": [10.5, 10.5, 29.0], "elements": "Si O Si Si Si O O O O Si O O Si O O O O O Si O O Si O O Si Si O Si O Si O O O O Si O O Si O Si O O O Si Si O Si Si Si O Si O O O Si O O O O O O O O Si O O O O O Si O O Hf O Hf O O O O O O Hf O O O Hf Hf O Hf O O Hf Hf Hf O O Hf O Hf O O Hf Hf Hf O Hf O O O Hf O O Hf Hf Hf O O O O O O Hf O O Hf O O O O O O O O O O Hf O O Hf Hf O O O O O O O O Sn Sn O O Sn O Sr Sr Sr O O Sr O Sn O O", "tags": "00001001110001000001110011011001110110111000011011000011100110111100100022121212221221212222211121112112212222112212212112211122222111111211111111111111111111111111", "positions_angstrom": [[8.664, 9.329, 6.158], [10.185, 8.838, 6.097], [7.684, 6.596, 6.011], [7.259, 2.282, 8.437], [7.836, 8.654, 11.547], [2.057, 10.131, 6.079], [5.978, 1.662, 7.643], [2.756, 5.288, 11.067], [4.136, 7.027, 12.306], [2.87, 2.378, 9.019], [9.453, 3.037, 5.164], [3.985, 9.291, 7.554], [4.941, 5.082, 6.184], [10.103, 10.391, 9.312], [10.035, 4.465, 7.413], [1.264, 8.725, 8.143], [8.048, 9.364, 7.678], [1.68, 3.224, 8.21], [7.469, 8.053, 8.478], [4.158, 8.984, 18.077], [3.659, 7.371, 9.623], [10.418, 7.771, 12.197], [6.226, 5.941, 5.668], [8.746, 0.332, 5.548], [5.311, 4.415, 9.114], [3.964, 6.332, 10.828], [8.416, 2.32, 7.322], [9.096, 0.657, 10.348], [4.158, 3.308, 9.188], [5.539, 1.998, 6.097], [4.389, 0.881, 5.827], [1.753, 4.002, 15.143], [0.657, 6.341, 12.233], [7.82, 1.35, 9.625], [3.386, 0.126, 6.868], [2.904, 1.636, 10.494], [0.469, 5.013, 9.843], [2.026, 5.938, 6.032], [8.505, 10.128, 11.453], [3.353, 0.073, 10.758], [6.773, 3.716, 9.036], [6.88, 1.986, 5.175], [7.811, 8.13, 5.41], [4.512, 8.522, 8.855], [0.859, 4.606, 8.327], [10.03, 1.728, 11.078], [1.505, 2.371, 15.446], [1.22, 8.806, 6.521], [1.15, 5.12, 11.313], [5.238, 5.414, 10.398], [9.922, 4.499, 5.784], [8.8, 5.603, 5.389], [1.813, 5.718, 7.632], [5.887, 7.891, 8.337], [8.083, 5.925, 14.814], [2.019, 9.759, 10.416], [6.439, 8.764, 12.287], [4.932, 5.23, 7.788], [3.539, 5.602, 5.566], [0.121, 8.204, 10.632], [4.416, 4.88, 18.524], [0.9, 5.006, 5.268], [4.57, 9.778, 9.955], [0.746, 9.266, 9.584], [7.785, 8.067, 10.035], [8.803, 7.65, 12.377], [4.967, 3.49, 5.873], [1.839, 7.519, 5.778], [2.047, 7.16, 18.004], [8.409, 1.913, 5.75], [7.998, 6.759, 7.625], [3.024, 1.074, 8.112], [6.228, 5.211, 22.31], [7.339, 3.461, 22.02], [6.219, 10.426, 19.103], [10.061, 10.459, 21.822], [6.538, 3.544, 18.26], [7.67, 1.712, 23.834], [8.93, 5.422, 19.55], [4.861, 1.709, 23.786], [10.06, 3.454, 21.818], [3.563, 10.458, 23.409], [6.816, 6.819, 17.919], [2.091, 10.458, 22.017], [7.341, 10.463, 22.02], [10.005, 10.211, 19.749], [0.976, 1.708, 22.299], [6.441, 5.208, 20.273], [0.978, 8.708, 22.301], [2.419, 8.71, 23.831], [2.418, 1.711, 23.825], [8.816, 3.459, 23.407], [0.978, 5.207, 22.3], [7.844, 3.616, 19.712], [6.708, 9.75, 17.291], [7.782, 4.926, 16.165], [6.228, 8.713, 22.308], [1.856, 6.951, 15.237], [0.322, 6.815, 18.892], [4.489, 9.022, 14.936], [4.812, 10.461, 21.826], [7.563, 6.89, 19.774], [0.8, 3.496, 19.325], [8.815, 10.461, 23.409], [7.672, 5.21, 23.836], [0.644, 5.528, 15.895], [10.113, 1.71, 23.778], [4.862, 5.21, 23.784], [2.09, 6.958, 22.018], [6.225, 1.712, 22.309], [0.092, 2.335, 16.296], [7.528, 1.762, 16.049], [3.564, 6.958, 23.41], [3.561, 3.458, 23.409], [8.079, 8.352, 16.923], [10.058, 6.958, 21.818], [4.862, 8.708, 23.781], [6.354, 8.645, 20.161], [2.419, 5.208, 23.83], [9.256, 9.784, 15.978], [4.815, 1.275, 18.408], [8.818, 6.959, 23.409], [7.672, 8.715, 23.835], [0.663, 1.517, 20.192], [4.687, 3.088, 19.393], [9.668, 5.663, 14.579], [4.81, 6.959, 21.825], [10.114, 5.207, 23.775], [4.81, 3.459, 21.826], [2.091, 3.46, 22.013], [10.114, 8.704, 23.778], [6.39, 1.935, 20.24], [0.804, 8.632, 20.1], [1.102, 1.631, 14.03], [2.689, 2.888, 19.144], [3.375, 8.035, 16.53], [1.113, 5.313, 20.188], [7.34, 6.962, 22.025], [9.17, 1.256, 17.139], [5.784, 5.157, 17.076], [0.997, 3.826, 12.215], [8.216, 0.384, 19.02], [0.52, 4.876, 17.781], [0.147, 0.137, 17.991], [10.106, 7.306, 16.772], [5.41, 3.664, 15.51], [9.349, 2.785, 18.68], [0.452, 8.726, 13.392], [0.423, 8.715, 15.388], [7.315, 3.355, 14.872], [8.996, 8.161, 18.951], [1.991, 9.487, 16.198], [10.288, 2.442, 12.846], [7.135, 5.128, 13.762], [2.49, 0.428, 18.274], [3.774, 7.02, 19.674], [5.058, 0.925, 15.967], [4.508, 6.351, 16.112], [7.675, 7.424, 15.223], [3.781, 5.116, 14.18], [2.776, 1.743, 16.152], [4.668, 8.814, 13.034], [3.774, 10.41, 12.322], [8.47, 2.562, 13.486]]}, "structure_after_r2SCAN": {"cell_angstrom": [10.5, 10.5, 29.0], "elements": "Si O Si Si Si O O O O Si O O Si O O O O O Si O O Si O O Si Si O Si O Si O O O O Si O O Si O Si O O O Si Si O Si Si Si O Si O O O Si O O O O O O O O Si O O O O O Si O O Hf O Hf O O O O O O Hf O O O Hf Hf O Hf O O Hf Hf Hf O O Hf O Hf O O Hf Hf Hf O Hf O O O Hf O O Hf Hf Hf O O O O O O Hf O O Hf O O O O O O O O O O Hf O O Hf Hf O O O O O O O O Sn Sn O O Sn O Sr Sr Sr O O Sr O Sn O O", "tags": "00001001110001000001110011011001110110111000011011000011100110111100100022121212221221212222211121112112212222112212212112211122222111111211111111111111111111111111", "positions_angstrom": [[8.664, 9.329, 6.158], [10.185, 8.838, 6.097], [7.684, 6.596, 6.011], [7.259, 2.282, 8.437], [7.854, 8.72, 11.539], [2.057, 10.131, 6.079], [5.978, 1.662, 7.643], [2.755, 5.296, 11.024], [4.191, 7.003, 12.226], [2.865, 2.373, 9.022], [9.453, 3.037, 5.164], [3.985, 9.291, 7.554], [4.941, 5.082, 6.184], [10.102, 10.401, 9.255], [10.035, 4.465, 7.413], [1.264, 8.725, 8.143], [8.048, 9.364, 7.678], [1.68, 3.224, 8.21], [7.469, 8.053, 8.478], [3.954, 8.496, 17.946], [3.645, 7.357, 9.573], [10.395, 7.753, 12.102], [6.226, 5.941, 5.668], [8.746, 0.332, 5.548], [5.315, 4.4, 9.1], [3.97, 6.322, 10.768], [8.416, 2.32, 7.322], [9.13, 0.691, 10.304], [4.166, 3.29, 9.188], [5.539, 1.998, 6.097], [4.389, 0.881, 5.827], [1.849, 3.795, 15.125], [0.596, 6.31, 12.165], [7.808, 1.344, 9.622], [3.386, 0.126, 6.868], [2.906, 1.633, 10.501], [0.451, 4.976, 9.838], [2.026, 5.938, 6.032], [8.601, 10.157, 11.434], [3.325, 0.062, 10.774], [6.782, 3.72, 9.018], [6.88, 1.986, 5.175], [7.811, 8.13, 5.41], [4.512, 8.522, 8.855], [0.859, 4.606, 8.327], [10.093, 1.806, 10.931], [1.624, 2.152, 15.322], [1.22, 8.806, 6.521], [1.154, 5.106, 11.289], [5.246, 5.395, 10.381], [9.922, 4.499, 5.784], [8.8, 5.603, 5.389], [1.813, 5.718, 7.632], [5.887, 7.891, 8.337], [8.196, 5.629, 14.638], [1.977, 9.772, 10.432], [6.471, 8.93, 12.292], [4.932, 5.23, 7.788], [3.539, 5.602, 5.566], [0.095, 8.162, 10.534], [4.369, 4.567, 18.217], [0.9, 5.006, 5.268], [4.538, 9.759, 9.967], [0.729, 9.275, 9.561], [7.751, 8.119, 10.034], [8.787, 7.655, 12.322], [4.967, 3.49, 5.873], [1.839, 7.519, 5.778], [1.868, 6.591, 17.546], [8.409, 1.913, 5.75], [7.998, 6.759, 7.625], [3.024, 1.074, 8.112], [6.207, 4.871, 22.036], [7.319, 3.122, 21.745], [6.26, 10.159, 18.919], [10.04, 10.119, 21.548], [6.485, 3.229, 17.968], [7.649, 1.372, 23.559], [8.868, 5.164, 19.292], [4.84, 1.369, 23.511], [10.039, 3.114, 21.544], [3.543, 10.119, 23.134], [6.746, 6.518, 17.624], [2.07, 10.118, 21.742], [7.32, 10.124, 21.746], [9.992, 9.834, 19.479], [0.955, 1.368, 22.025], [6.378, 4.858, 19.991], [0.957, 8.369, 22.027], [2.398, 8.37, 23.557], [2.398, 1.371, 23.551], [8.795, 3.119, 23.132], [0.957, 4.868, 22.026], [7.793, 3.309, 19.417], [6.632, 9.454, 17.096], [7.763, 4.654, 15.96], [6.208, 8.373, 22.034], [1.834, 6.831, 14.914], [0.14, 6.443, 18.692], [4.539, 8.836, 14.871], [4.791, 10.122, 21.551], [7.419, 6.585, 19.492], [0.77, 3.156, 19.088], [8.794, 10.121, 23.134], [7.651, 4.87, 23.562], [0.797, 5.377, 15.85], [10.092, 1.37, 23.504], [4.841, 4.87, 23.51], [2.069, 6.619, 21.744], [6.204, 1.372, 22.035], [0.208, 1.986, 16.135], [7.573, 1.513, 15.846], [3.543, 6.618, 23.136], [3.541, 3.119, 23.134], [8.022, 8.071, 16.685], [10.038, 6.618, 21.544], [4.841, 8.368, 23.507], [6.344, 8.349, 19.904], [2.398, 4.869, 23.556], [9.202, 9.533, 15.756], [4.802, 0.935, 18.223], [8.797, 6.619, 23.135], [7.651, 8.375, 23.561], [0.655, 1.163, 19.92], [4.663, 2.8, 19.135], [9.791, 5.372, 14.528], [4.79, 6.619, 21.551], [10.093, 4.867, 23.501], [4.79, 3.119, 21.552], [2.07, 3.121, 21.739], [10.093, 8.364, 23.503], [6.423, 1.633, 19.966], [0.808, 8.228, 19.802], [1.297, 1.517, 13.834], [2.673, 2.597, 18.907], [3.334, 7.722, 16.272], [1.102, 4.99, 19.932], [7.319, 6.622, 21.751], [9.208, 0.96, 16.905], [5.727, 4.865, 16.768], [1.116, 3.814, 12.213], [8.241, 0.063, 18.758], [0.346, 4.512, 17.596], [0.146, -0.23, 17.746], [10.022, 7.089, 16.595], [5.442, 3.387, 15.164], [9.313, 2.463, 18.455], [0.46, 8.726, 13.254], [0.408, 8.5, 15.234], [7.383, 3.094, 14.65], [8.906, 7.848, 18.757], [1.997, 9.245, 16.025], [10.429, 2.365, 12.753], [7.358, 4.824, 13.501], [2.492, 0.092, 18.081], [3.482, 6.6, 19.438], [5.133, 0.707, 15.785], [4.452, 6.026, 15.773], [7.703, 7.124, 14.987], [3.732, 4.781, 13.856], [2.886, 1.493, 16.007], [4.681, 8.767, 12.969], [3.764, 10.382, 12.329], [8.623, 2.246, 13.383]]}, "run_times": ["melt and quench of 2 cells with the learned potential PET-MAD, 64 runs (164 atoms): 2,154 to 6,388 s each on 4 vCPUs (AMD EPYC, Intel Xeon).", "r²SCAN relaxation, 127 runs (164 atoms): 113 to 1,072 s each on 16 vCPUs (AMD EPYC, Intel Xeon).", "HSE06 single point, 3 runs (164 atoms): 432 to 1,224 s each on 16 vCPUs (AMD EPYC, Intel Xeon)."]}